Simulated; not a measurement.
{"formula": "NaRhBr4", "space_group": "C2/m", "property": "band gap", "method": {"name": "HSE06, without phonons or spin–orbit coupling, but for the values that name the coupling", "program": "dft", "known_error": "In our tests on 13 compounds of Ru, Rh or Os without moments, to which it gave under 2.3 eV, HSE06's gap was always wider than the measured one, by 0.35 eV on average."}, "notes": ["HSE06's band edges were sought on its k-mesh, at points where the ground state's bands lie at or near their edges, and where its own levels pointed to a narrower gap. So a place that symmetry doesn't fix is usually taken from those bands, and is only rough.", "Coordinates of k are in the reciprocal axes of the conventional cell."], "values": {"band_gap_eV": 1.97, "gap_type": "indirect", "valence_top_at": "zone-boundary point k = (1, 0, 0)", "conduction_bottom_at": "near k = (1, 0.28, 0)", "least_direct_gap_eV": 2.52, "least_direct_gap_at": "zone-boundary point k = (0, 0, 0.5)", "band_gap_with_spin_orbit_eV": 1.96}, "structure": {"cell": {"a": 11.818, "b": 3.761, "c": 7.149, "beta": 102.87}, "sites": [["Na", "2a", 0, 0, 0], ["Rh", "2d", 0, 0.5, 0.5], ["Br", "4i", 0.1183, 0, 0.4107], ["Br", "4i", 0.3701, 0, 0.1709]], "relaxed_in": "r²SCAN+rVV10", "starting_structure": "a calculated one from the Alexandria database"}, "ground_state": {"method": "r²SCAN+rVV10", "program": "dft", "energy_above_hull_meV_per_atom": 59, "band_gap_eV": 0.96, "magnetic_order": "none"}, "notes_on_the_results": {"notes": ["The gap with spin–orbit coupling is HSE06's, less the 0.01 eV that the coupling takes from the gap in r²SCAN on this structure."]}, "run_times": {"this_property": ["HSE06 single point with band energies (6 atoms, 108 k-points, bands at 12 k-points): 29 s on 16 vCPUs (Intel Xeon).", "r²SCAN single point, 2 runs (6 atoms): 7 s (60 k-points) and 12 s (288 k-points) on 4 vCPUs (Intel Xeon).", "r²SCAN single point with band energies (6 atoms, 144 k-points, bands at 235 k-points): 8 s on 16 vCPUs (Intel Xeon).", "r²SCAN single point with band energies (6 atoms, 144 k-points, bands at 54 k-points): 13 s on 4 vCPUs (Intel Xeon).", "r²SCAN+SOC single point with band energies (6 atoms, 108 k-points, with a search for the band edges over many further k-points): 8 s on 16 vCPUs (Intel Xeon).", "Together these used 14 vCPU-minutes.", "Of these, the runs added for a study of the band edges with spin–orbit coupling (methods run: r²SCAN, r²SCAN+SOC) used 6.4 vCPU-minutes.", "A calculation may also rest on runs that weren't added for it."]}}